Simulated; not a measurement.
{"formula": "Na5SnAs3", "space_group": "P2_1/c", "property": "relaxed structure and formation energy", "method": {"name": "r²SCAN", "program": "dft", "known_error": "On compounds other than oxides and halides in our tests, it missed measured formation enthalpies by 0.06 eV per atom and volumes by 1.6% on average. Its competing phases and elements may have used any of our builds. Put on one zero, their energies agreed within 0.13 meV per atom in nine of ten, but about one magnetic run in fifty ended in another state."}, "notes": ["A learned potential took the relaxation's first steps, and DFT finished it. No distortion of lower symmetry was looked for, except any that an order of spins or orbitals brings, so the crystal may be unstable against one.", "The values with spin–orbit coupling rest on a further run, with no atom moved. All the others leave it out.", "The hull is built from a list of measured and predicted phases of these elements, in the same method. Most of those were relaxed by a learned potential and then loosely by DFT, which in a few left the potential's cell as it was.", "A label such as Na1 counts that element's sites, in the structure's order.", "Our list of phases has no other structure of this formula, so none was compared."], "structure": {"cell": {"a": 8.521, "b": 7.607, "c": 16.002, "beta": 121.66}, "sites": [["Na", "4e", 0.0059, 0.1604, 0.0821], ["Na", "4e", 0.0917, 0.0043, 0.7595], ["Na", "4e", 0.2544, 0.5225, 0.0872], ["Na", "4e", 0.3147, 0.6415, 0.7432], ["Na", "4e", 0.4104, 0.0393, 0.0886], ["Sn", "4e", 0.3379, 0.1471, 0.4098], ["As", "4e", 0.0587, 0.2317, 0.9171], ["As", "4e", 0.3326, 0.7064, 0.9288], ["As", "4e", 0.3616, 0.2466, 0.2612]], "relaxed_in": "r²SCAN", "before_relaxation": {"source": "a measured one from the Crystallography Open Database", "space_group": "P2_1/c", "cell": {"a": 8.527, "b": 7.642, "c": 16.113, "beta": 121.65}, "sites": [["Na", "4e", 0.0049, 0.1618, 0.0823], ["Na", "4e", 0.0889, 0.0044, 0.7589], ["Na", "4e", 0.2565, 0.5225, 0.0884], ["Na", "4e", 0.3144, 0.6432, 0.7425], ["Na", "4e", 0.411, 0.039, 0.0886], ["Sn", "4e", 0.3385, 0.1468, 0.4109], ["As", "4e", 0.0604, 0.2323, 0.9178], ["As", "4e", 0.3344, 0.7086, 0.9286], ["As", "4e", 0.3611, 0.2459, 0.2635]]}}, "values": {"formation_energy_eV_per_atom": -0.556, "energy_above_hull_meV_per_atom": 0, "cohesive_energy_eV_per_atom": 2.47, "band_gap_eV": 1.0, "gap_is_direct": true, "least_direct_gap_eV": 1.0, "density_g_per_cm3": 3.45, "volume_Å3_per_atom": 24.52, "magnetic_order": "none", "formation_energy_with_spin_orbit_eV_per_atom": -0.556, "band_gap_with_spin_orbit_eV": 0.95, "least_direct_gap_with_spin_orbit_eV": 0.95, "dimensions_of_bonding": 3, "is_polar": false, "nearest_neighbours_Å": {"Sn–As": 2.6, "Na–As": 2.92}, "neighbours": {"Na1": "4 As (2 at 2.95, 1 at 2.97 and 1 at 3.03 Å) [NaAs₄ tetrahedron, angles 99 to 119°]", "Na2": "5 As at 2.97 to 3.62 Å, 6 Na at 3.30 to 3.69 Å and 2 Sn at 3.41 and 3.45 Å [1 more As at 4.16 Å]", "Na3": "5 As at 3.21 to 3.34 Å [NaAs₅ square pyramid]", "Na4": "4 As (1 at 2.92, 2 at 2.93 and 1 at 2.97 Å), 1 Na at 3.29 Å and 1 Sn at 3.38 Å [NaAs₄ tetrahedron, angles 98 to 121°]", "Na5": "5 As at 3.04 to 3.41 Å and 1 Na at 3.29 Å", "Sn": "4 As at 2.60 to 2.71 Å and 6 Na at 3.38 to 3.58 Å [SnAs₄ tetrahedron, angles 97 to 117°]", "As1 and As3": "1 Sn at 2.60 to 2.61 Å and 8 Na at 2.92 to 3.39 Å", "As2": "2 Sn at 2.67 and 2.71 Å and 7 Na at 2.93 to 3.62 Å"}, "shortest_distances_of_other_pairs_Å": {"Sn–Sn": 3.55}, "lowest_mixture_of_other_formulas": [{"formula": "Na8SnAs4", "space_group": "Fd-3m", "share_of_atoms": 0.722, "formation_energy_eV_per_atom": -0.562, "structure_is_by_analogy": true}, {"formula": "Na2SnAs2", "space_group": "I4_1/acd", "share_of_atoms": 0.278, "formation_energy_eV_per_atom": -0.468, "structure_is_from": "the Materials Project"}], "energy_above_that_mixture_meV_per_atom": -20}, "measured": ["Measured at an unlisted temperature: a = 8.527 Å, b = 7.642 Å, c = 16.113 Å and β = 121.65° (Eisenmann and Klein, Zeitschrift für Kristallographie 196, 213, 1991; COD 1008872). The relaxed volume is 1.2% smaller. In the measured cell, the relaxed fractional coordinates put every atom within 0.04 Å of its measured place.", "Measured: volume 24.83 Å³/atom (diffraction)."], "notes_on_the_results": {"notes": ["Through its 4 to 5 As, each Na shares edges with 7 to 10 Na and 0 to 2 Sn, and corners with 11 to 14 Na (Na–As–Na 98 to 146°) and 2 to 5 Sn. Through its 4 As, Sn shares edges with 7 Na and 1 Sn, and corners with 16 Na.", "The formation energy is relative to bcc Na, grey Sn and black As (not its usual form).", "The relaxed crystal is itself among the listed phases, one from the Materials Project, and the Materials Project or the COD lists a sample in its space group.", "No moments survive from a start with parallel spins.", "The band gap is direct, at Γ.", "At its size, the gap in r²SCAN is typically 20 to 40% too narrow, by our tests, and can be under half the real one."]}, "run_times": {"relaxation_and_ground_state": ["The learned potential PET-MAD, first guess at the structure, which DFT may not use (36 atoms): 20 s on 4 vCPUs (AMD EPYC).", "r²SCAN single point, 3 runs (36 atoms): from 14 s (18 k-points) to 17 s (48 k-points) on 16 vCPUs (AMD EPYC), summing to 48 s.", "r²SCAN relaxation (36 atoms, 24 k-points, 5 steps): 22 s on 16 vCPUs (AMD EPYC).", "r²SCAN single point with band energies, 2 runs (36 atoms, 36 k-points): 19 s (bands at 5 k-points) and 38 s (bands at 46 k-points) on 16 vCPUs (AMD EPYC).", "r²SCAN+SOC single point with band energies (36 atoms, 18 k-points, bands at 11 k-points): 47 s on 16 vCPUs (AMD EPYC).", "Together these used 48 vCPU-minutes."]}}